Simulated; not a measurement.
{"formula": "KFeMo2O8", "space_group": "P-3m1", "property": "lattice thermal conductivity", "of": {"temperature_K": 300}, "method": {"name": "harmonic phonons by finite displacements in r²SCAN+U", "program": "Our DFT code for the forces and phonopy 4.13 for the interpolation, with our own scripts for the force constants and sums", "known_error": "In our tests of r²SCAN, 11 of 136 crystals with a measured structure had an imaginary mode, and in 7 crystals whose lowest mode was at 20i to 73i cm⁻¹, VASP's lay within 9 cm⁻¹ of it."}, "notes": ["Its magnetic state has less symmetry than its space group, as has any distortion that comes with it, which can split modes, and where it makes two kinds of one named point, the softer is listed.", "The remaining notes are on the crystal's structure and ground state.", "In our tests on oxides, the gap in r²SCAN with a U missed measured ones by 0.5 eV on average, and was about as often too wide as too narrow.", "r²SCAN+U can choose the wrong magnetic order, or give one to a crystal that really has none."], "caution": "Some of these results are doubtful; see the notes after them.", "values": {"conductivity_W_per_m_K": null}, "structure": {"cell": {"a": 5.693, "c": 7.061}, "sites": [["K", "1a", 0, 0, 0], ["Fe", "1b", 0, 0, 0.5], ["Mo", "2d", "1/3", "2/3", 0.252], ["O", "2d", "1/3", "2/3", 0.0081], ["O", "6i", 0.162, 0.838, 0.331]], "relaxed_in": "r²SCAN+U (U = 2.5 eV on Fe and 2.7 eV on Mo)", "starting_structure": "a calculated one from the Materials Project"}, "ground_state": {"method": "r²SCAN+U", "program": "our DFT code", "energy_above_hull_meV_per_atom": 0, "magnetic_order": "antiferromagnetic"}, "notes_on_the_results": {"notes": ["No conductivity was calculated, since the Boltzmann equation needs every phonon to be real.", "There are imaginary modes at 3 of the 6 wavevectors that were calculated. The lowest calculated mode is 38i cm⁻¹ at A. It has 56% of its kinetic energy on O, 32% on K and 12% on Mo. K moves furthest. So the crystal would distort at 0 K, unless zero-point motion prevents it. Heat can make such a structure stable, which harmonic phonons can't show."]}, "run_times": {"this_property": ["Our DFT code, r²SCAN+U single point, 101 runs (spin-polarised): from 28 s (24 atoms, 64 k-points) to 90 s (48 atoms, 32 k-points) on 16 vCPUs (AMD EPYC), summing to 94 min.", "Our DFT code, PBEsol+U single point (24 atoms, 24 k-points, spin-polarised): 15 s on 4 vCPUs (AMD EPYC).", "Our DFT code, PBEsol+U single point (24 atoms, 108 k-points, spin-polarised): 14 s on 16 vCPUs (AMD EPYC).", "Our DFT code, PBEsol+U relaxation (24 atoms, 24 k-points, spin-polarised, 5 steps): 11 s on 16 vCPUs (AMD EPYC).", "Our DFT code, PBEsol+U single point with band energies, 2 runs (24 atoms, 108 k-points, spin-polarised): 21 s (bands at 42 k-points) and 33 s (bands at 75 k-points) on 16 vCPUs (AMD EPYC).", "Our DFT code, PBEsol+U DFPT permittivity and Born charges with their ground state (24 atoms, 45 k-points, further k-points of its own for the field's response, spin-polarised): 57 s on 16 vCPUs (AMD EPYC).", "phonopy, phonon spectrum and thermal properties from given force constants (12 atoms): 15 s on 4 vCPUs (Intel Xeon).", "phonopy, phonon density of states from given force constants (12 atoms): 7 s on 4 vCPUs (Intel Xeon).", "Together these used 26 vCPU-hours."]}}